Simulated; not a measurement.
{"formula": "BaPbO3", "space_group": "Imma", "property": "elastic stiffness", "method": {"name": "r²SCAN, from the stresses under strains of about 1% with the atoms relaxed, at 0 K", "program": "dft", "known_error": "In our tests of r²SCAN on semiconductors and insulators without moments, the bulk modulus was typically 6% from the measured one (167 crystals), and the shear modulus 4%, mostly too high (57)."}, "notes": ["The constants are the independent ones, in Voigt's notation, with x along a and y in the plane of a and b.", "The first three moduli are a polycrystal's, as Hill's means of Reuss's and Voigt's bounds, and they give the sound speeds and the Debye temperature. The hydrostatic bulk modulus is a single crystal's, in the limit of zero pressure. The minimum conductivity is Cahill's estimate of what vibrations alone would carry in the same solid fully disordered, at high temperature, and isn't the crystal's.", "An elastically stable crystal can still have unstable vibrations.", "The values leave out spin–orbit coupling."], "caution": "The crystal's structure or ground state is in some doubt; see the notes after the results.", "structure": {"cell": {"a": 6.047, "b": 8.537, "c": 6.118}, "sites": [["Ba", "4e", 0, 0.25, 0.4953], ["Pb", "4a", 0, 0, 0], ["O", "4e", 0, 0.25, 0.9352], ["O", "8g", 0.25, 0.036, 0.25]], "relaxed_in": "r²SCAN", "starting_structure": "a measured one from the Crystallography Open Database"}, "values": {"bulk_modulus_GPa": 117, "shear_modulus_GPa": 40.4, "young_modulus_GPa": 109, "poisson_ratio": 0.35, "elastically_stable": true, "elastic_constants_GPa": {"C11": 205, "C12": 65.5, "C13": 78.4, "C22": 197, "C23": 79.5, "C33": 208, "C44": 50.9, "C55": 23.7, "C66": 21.5}, "density_g_per_cm3": 8.26, "hydrostatic_bulk_modulus_GPa": 117, "bulk_modulus_bounds_GPa": [117, 117], "shear_modulus_bounds_GPa": [35.9, 45.0], "universal_anisotropy_index": 1.3, "bulk_over_shear_modulus": 2.9, "young_moduli_along_x_y_z_GPa": [168, 160, 161], "linear_compressibilities_along_x_y_z_per_TPa": [2.93, 3.08, 2.52], "longitudinal_sound_speed_km_per_s": 4.55, "transverse_sound_speed_km_per_s": 2.21, "mean_sound_speed_km_per_s": 2.49, "debye_temperature_K": 295, "minimum_lattice_thermal_conductivity_W_per_m_K": 0.79}, "measured": ["Measured on BaPbO3 (phase not stated): Debye temperature 166 K (oxygen-deficient, n-type).", "Measured on BaPbO3 (perovskite, Pm-3m): density 8.3 g/cm³.", "Measured on BaPbO3 (perovskite type): density 8.352 g/cm³ (X-ray cell volume)."], "ground_state": {"method": "r²SCAN", "program": "dft", "energy_above_hull_meV_per_atom": 0, "magnetic_order": "none"}, "notes_on_the_results": {"notes": ["The remaining notes are on the crystal's structure and ground state.", "In r²SCAN, a gap as narrow as this crystal's is often half the real one, or less."]}, "run_times": {"this_property": ["r²SCAN relaxation in a fixed cell for the elastic constants, 7 runs (10 atoms, 11×11×11 k-mesh): from 15 s (1 step) to 3.9 min (11 steps) on 16 vCPUs (AMD EPYC), summing to 14 min.", "r²SCAN single point for the elastic constants (10 atoms, 11×11×11 k-mesh): 11 s on 16 vCPUs (AMD EPYC).", "Together these used 3.9 vCPU-hours."]}}